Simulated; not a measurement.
{"property": "formation energy and charge levels of a defect in a 2D semiconductor or insulator", "host": "monolayer SnSe₂ (1T)", "formula": "SnSe2", "defect": "vanadium (V) on a site of Sn", "symbol": "V_Sn", "series": ["Atoms on a site of Sn, in monolayer SnSe₂, with what is put in changing", "Monolayers with V on the site of a cation, with the host changing"], "method": "Plane-wave PAW DFT in our DFT code, on a free-standing monolayer that repeats only in its plane, with no symmetry and no vibrations. r²SCAN+rVV10 made 87 rough relaxations in a cell of 36 sites at one k-point, from different sites, remade bonds, random moves and net spins, and from the lowest neutral shapes among 120 relaxations in a learned potential. The search had no starts from the learned potential PET-MAD. In 3,051 other cases its starts gave a neutral form over 0.1 eV (4% of a typical gap) below the other first starts' in 1.0%, and such a form of another defect in 2.4%. That test covered only neutral states. r²SCAN+rVV10 relaxed the lowest few at each charge in the main cell of 108 sites at Γ, and HSE06, which has no dispersion here, relaxed the lowest few of those, and each charge's shape at the next. r²SCAN+rVV10 also tried HSE06's lowest. rev-vdW-DF2 relaxed only r²SCAN+rVV10's lowest, or failing that HSE06's. Each of these three functionals has its own lattice, which is held. Forces were brought under 0.025 eV/Å. The charges from −2 to +2 were tried. The screened hybrid is a single point on HSE06's structure. It is r²SCAN with a share of exact exchange that follows the sheet's calculated screening, from 10% at short range to 100% at long range. Spin–orbit coupling is only in the values that name it, which are single points with any moment along the normal. Each listed charge's lowest state in the main cell was tested by our DFT code's search for lower electronic states. A charged cell is corrected to a lone defect by our own form of the dielectric-slab correction (after Komsa and others, Phys. Rev. X 4, 031044), with r²SCAN+rVV10's static polarisabilities and the far atoms' potentials.", "lab_check_and_known_error": "This kind missed its lab check for levels, sites and ionisation energies, and passed it for the type of doping. The levels were measured by tunnelling in Mo and W dichalcogenides on substrates, while these sheets are free, and are themselves uncertain by 0.1 to 0.35 eV. With spin–orbit shifts added, HSE06's one-electron levels missed 21 measured depths by 0.30 eV on average (14% of the gap, against a mark of 10%), mostly by being shallower, and ordered 87% of clearly different pairs rightly. Its charge transition levels missed 12 by 0.29 eV (15%), the screened hybrid's by 0.27 (14%), and both ordered only 55% rightly. HSE06 had the measured type of doping in 24 of 26 cases, and the site, shape or spin in 10 of 14, some of them measured on thicker crystals, and two hosts' ionisation energies missed by 3% on average. Before doubtful measurements were set aside those were 25 of 29, 10 of 15 and, for three hosts, 6%. No formation energy was checked against a measurement. In r²SCAN+rVV10, and mostly in Mo and W dichalcogenides, a cell about twice as large moved formation energies and levels by 0.02 eV on average (under 1% of the mean energy or gap), though a shallow carrier's can move by 0.2. In that functional VASP repeated 49 formation energies to 0.02 eV on average (0.7% of their mean size), and 99 levels to under 0.01 eV (0.3% of the gap). In 59 cases from across this kind, a search with three times the starts found an HSE06 state that was over 0.1 eV lower (4% of a typical gap) at 10 of 195 charges, by up to 0.85 eV, though at none in a Mo or W dichalcogenide.", "definitions": "A defect counts as named while its guests stay near their sites and no other atom leaves its own by most of a bond. Other defects of the same atoms, such as swaps, weren't searched in full. Charge transition levels are thermodynamic, between the lowest shapes and spins found at each charge, and include the weakly screened energy of charging a sheet in vacuum. Of the band gaps, only the screened hybrid's and G₀W₀'s have that energy too, so a level just beyond another method's edge (a negative depth) can be inside a free sheet's gap. The screened hybrid's depths can be a few tenths of an eV too large, as its gap is mostly wider than G₀W₀'s and lacks spin–orbit coupling. A substrate or a dielectric would narrow the gap, and make donors and acceptors shallower. A carrier spreads over the cell if its mean weight on the outer half of the atoms is over 60% of that on all. A charge that is only such a carrier isn't counted, and a method that doesn't hold a charge has no value for its levels. A defect that is positive at mid-gap acts as a donor, and one that is negative as an acceptor, while a neutral one may still be a deep trap. There two charges are given where a level lies within 0.1 eV, and a neutral defect's spread carrier counts as given up. The screening length is 2π times the in-plane polarisability. One-electron levels are Kohn–Sham eigenvalues above that method's valence band, aligned by the far atoms with no charge correction. They're among the ten bands on either side of the last filled one, less those that spread over the cell. Without spin or spin–orbit coupling each holds two electrons. HSE06's solid reservoirs have r²SCAN+rVV10's cells, which are scaled to its own minimum unless they hold layers, chains or molecules. In a limit that is rich in one of the host's elements, the monolayer sets the other's, and no further compound is considered. A method in which the monolayer is unstable against its elements has no such limits. Heights count from the bent sheet, and nearest atoms are in Å from the defect's middle, with z along the normal. Moments are Hirshfeld's. A small v is a vacancy.", "notes": ["HSE06 suits metals poorly, so its formation energies that rest on metallic vanadium are less sure, though the levels don't rest on that. In HSE06, r²SCAN+rVV10 and rev-vdW-DF2 that metal has a cohesion of about 3.5, 4.9 and 5.6 eV an atom."], "host_values": {"lattice_constants_Å": {"HSE06": [3.823], "r²SCAN+rVV10": [3.815], "rev-vdW-DF2": [3.848]}, "bonds_in_HSE06_Å": {"Sn–Se": [2.7]}, "band_gap_eV": {"HSE06": 1.52, "screened hybrid": 2.36, "r²SCAN+rVV10": 1.1, "rev-vdW-DF2": 0.71, "r²SCAN+rVV10 with spin–orbit coupling": 1.08, "G₀W₀ from r²SCAN, on HSE06's structure": 2.19}, "valence_band_from_the_vacuum_eV": {"HSE06": -6.58, "screened hybrid": -7.05, "r²SCAN+rVV10": -6.34, "rev-vdW-DF2": -6.17, "r²SCAN+rVV10 with spin–orbit coupling": -6.29}, "static_screening_length_in_r²SCAN+rVV10_Å": 57.8, "carriers_trapped_by_the_perfect_sheet": {"about": "In the same cells and methods, the sheet with no defect was searched for a pair of holes or of electrons that traps itself, from joined atoms and broken bonds, and in HSE06 for a single carrier, from a few distortions. A positive depth means that they are lower trapped than in the band, and a negative one that the state is metastable. No barrier to trapping was calculated, and none of this was checked against a measurement.", "states": [{"carriers": "two holes", "structure_in_HSE06": "Of the host's atoms, these have drawn together: Se–Se from 3.82 to 2.39 Å. Of the host's atoms, these have drawn apart: Se–Sn from 2.70 to 3.85 Å (×2). The sheet bends by 0.2 Å across the cell.", "transition": "(+2/0)", "above_the_valence_band_eV": {"HSE06": -0.08, "screened hybrid": 0.24, "r²SCAN+rVV10": -0.44}}]}, "formation_energy_eV_per_formula_unit": {"HSE06": -1.22, "r²SCAN+rVV10": -1.11, "rev-vdW-DF2": -0.81}}, "formation_energy_when_neutral_eV": {"from non-magnetic bcc V and α-Sn": {"HSE06": -0.96, "r²SCAN+rVV10": -0.55, "rev-vdW-DF2": -0.44}, "on the two limits": "They are lower bounds, since a guest's own compounds with the host's elements may form first, which can raise them by several eV.", "Sn-rich, with V from non-magnetic bcc V": {"HSE06": -0.96, "r²SCAN+rVV10": -0.55, "rev-vdW-DF2": -0.44}, "Se-rich, with V from non-magnetic bcc V": {"HSE06": -2.18, "r²SCAN+rVV10": -1.66, "rev-vdW-DF2": -1.25}}, "charge_with_the_Fermi_level_at_mid_gap": {"HSE06": "+1 or -1", "screened hybrid": "-1", "r²SCAN+rVV10": "0 or -1", "rev-vdW-DF2": "0"}, "charges_stable_within_the_gap": {"HSE06": [1, -1], "screened hybrid": [1, -1]}, "charge_transition_levels": [{"transition": "(+2/+1)", "from_the_vacuum_eV": {"HSE06": -7.05, "screened hybrid": -7.05, "r²SCAN+rVV10": -6.81, "rev-vdW-DF2": -6.6, "r²SCAN+rVV10 with spin–orbit coupling": -6.79}, "above_the_valence_band_eV": {"HSE06": -0.48, "screened hybrid": 0.0, "r²SCAN+rVV10": -0.47, "rev-vdW-DF2": -0.43, "r²SCAN+rVV10 with spin–orbit coupling": -0.5}, "below_the_conduction_band_eV": {"HSE06": 2.0, "screened hybrid": 2.36, "r²SCAN+rVV10": 1.57, "rev-vdW-DF2": 1.14, "r²SCAN+rVV10 with spin–orbit coupling": 1.58}, "notes_on_the_results": {"caution": ["In HSE06 and the screened hybrid the perfect sheet's own level for trapped holes is deeper than this one or within 0.2 eV of it, so in this step the defect holds them little better, if at all."]}}, {"transition": "(+1/0)", "from_the_vacuum_eV": {"HSE06": -5.7, "screened hybrid": -5.98, "r²SCAN+rVV10": -6.21, "rev-vdW-DF2": -6.2, "r²SCAN+rVV10 with spin–orbit coupling": -6.21}, "above_the_valence_band_eV": {"HSE06": 0.88, "screened hybrid": 1.07, "r²SCAN+rVV10": 0.13, "rev-vdW-DF2": -0.03, "r²SCAN+rVV10 with spin–orbit coupling": 0.09}, "below_the_conduction_band_eV": {"HSE06": 0.64, "screened hybrid": 1.29, "r²SCAN+rVV10": 0.98, "rev-vdW-DF2": 0.74, "r²SCAN+rVV10 with spin–orbit coupling": 0.99}, "notes_on_the_results": {"caution": ["In HSE06 the charge 0 is never the lowest (negative U)."]}}, {"transition": "(0/-1)", "from_the_vacuum_eV": {"HSE06": -6.02, "screened hybrid": -5.98, "r²SCAN+rVV10": -5.71, "rev-vdW-DF2": -5.49, "r²SCAN+rVV10 with spin–orbit coupling": -5.69}, "above_the_valence_band_eV": {"HSE06": 0.56, "screened hybrid": 1.07, "r²SCAN+rVV10": 0.63, "rev-vdW-DF2": 0.69, "r²SCAN+rVV10 with spin–orbit coupling": 0.6}, "below_the_conduction_band_eV": {"HSE06": 0.96, "screened hybrid": 1.29, "r²SCAN+rVV10": 0.47, "rev-vdW-DF2": 0.03, "r²SCAN+rVV10 with spin–orbit coupling": 0.48}, "notes_on_the_results": {"caution": ["In HSE06 the charge 0 is never the lowest (negative U)."]}}, {"transition": "(-1/-2)", "from_the_vacuum_eV": {"HSE06": -4.41, "screened hybrid": -4.53, "r²SCAN+rVV10": -4.58, "rev-vdW-DF2": -4.71, "r²SCAN+rVV10 with spin–orbit coupling": -4.57}, "above_the_valence_band_eV": {"HSE06": 2.17, "screened hybrid": 2.51, "r²SCAN+rVV10": 1.76, "rev-vdW-DF2": 1.46, "r²SCAN+rVV10 with spin–orbit coupling": 1.72}, "below_the_conduction_band_eV": {"HSE06": -0.65, "screened hybrid": -0.15, "r²SCAN+rVV10": -0.65, "rev-vdW-DF2": -0.75, "r²SCAN+rVV10 with spin–orbit coupling": -0.65}}, {"transition": "(+1/-1)", "from_the_vacuum_eV": {"HSE06": -5.86, "screened hybrid": -5.98, "r²SCAN+rVV10": -5.96, "rev-vdW-DF2": -5.85, "r²SCAN+rVV10 with spin–orbit coupling": -5.95}, "above_the_valence_band_eV": {"HSE06": 0.72, "screened hybrid": 1.07, "r²SCAN+rVV10": 0.38, "rev-vdW-DF2": 0.33, "r²SCAN+rVV10 with spin–orbit coupling": 0.35}, "below_the_conduction_band_eV": {"HSE06": 0.8, "screened hybrid": 1.29, "r²SCAN+rVV10": 0.73, "rev-vdW-DF2": 0.38, "r²SCAN+rVV10 with spin–orbit coupling": 0.73}}], "agreement_of_the_methods": "HSE06, r²SCAN+rVV10 and rev-vdW-DF2 agree on the sign of the formation energy from the elements, and span 0.52 eV, or 54% of the largest. HSE06, screened hybrid, r²SCAN+rVV10 and rev-vdW-DF2 disagree on its charge at mid-gap, though a level lies close to there. From the vacuum, the 4 functionals' (+2/+1) levels span 0.45 eV, or 30% of HSE06's gap. From the vacuum, the 4 functionals' (+1/0) levels span 0.51 eV, or 34% of HSE06's gap. From the vacuum, the 4 functionals' (0/-1) levels span 0.53 eV, or 35% of HSE06's gap. From the vacuum, the 4 functionals' (-1/-2) levels span 0.30 eV, or 20% of HSE06's gap. From the vacuum, the 4 functionals' (+1/-1) levels span 0.13 eV, or 9% of HSE06's gap.", "states": [{"charge": 2, "method": "HSE06", "net_spin_μB": 1, "structure": "One V lies 0.22 Å along the normal and 0.12 Å sideways from a site of Sn, with 6 Se at 2.31, 2.49, 2.56, 2.58 and 2.60 (×2) Å. Of the host's atoms, these have drawn together: Se–Se from 3.82 to 2.32 Å. Of the host's atoms, these have drawn apart: Se–Sn from 2.70 to 3.17 Å, Se–Sn from 2.70 to 3.67 Å and Se–Sn from 2.70 to 3.77 Å.", "largest_moments_μB": ["V 1.29", "Se -0.17"], "Bader_charges_e": ["V +1.49"], "one_electron_levels_in_the_gap_eV": {"HSE06": ["1.22: up, empty, 50% on Se, 32% on V, 18% on Sn", "1.37: up, empty, 49% on Se, 32% on V, 19% on Sn"], "r²SCAN+rVV10 with spin–orbit coupling": ["0.56: empty", "0.76: empty", "0.92: empty"]}, "charge_correction_eV": 2.17, "nearest_atoms": ["V 0.00 0.00 -0.27", "Se 0.44 1.62 1.68", "Se 0.21 -1.87 -1.60", "Se 1.64 -0.37 1.67", "Se -1.78 1.21 -1.51", "Se -1.80 -0.94 1.38", "Se 1.89 1.24 -1.54", "Sn -3.81 0.10 -0.06", "Sn 3.85 0.25 0.00", "Sn -2.07 -3.24 0.14", "Sn 2.05 3.40 0.01", "Sn 1.97 -3.45 -0.31", "Sn -2.12 3.55 -0.30"], "next_states_found": [{"higher_by_eV": {"HSE06": 0.03}, "net_spin_μB": 1, "structure": "One Se lies 0.55 Å outwards and 1.27 Å sideways from a site of Se, with 1 Se at 2.30 Å and 1 V at 2.39 Å. From it, that site's other neighbours are 2 Sn at 3.65 and 4.31 Å. One V lies 0.12 Å along the normal and 0.05 Å sideways from a site of Sn, with 6 Se at 2.39, 2.47, 2.49, 2.58 (×2) and 2.61 Å. Those two sites are 2.70 Å apart. Of the host's atoms, these have drawn apart: Se–Sn from 2.70 to 3.45 Å."}, {"higher_by_eV": {"HSE06": 0.06}, "net_spin_μB": 1, "structure": "One V lies 0.14 Å along the normal and 0.08 Å sideways from a site of Sn, with 6 Se at 2.43 (×2), 2.55 (×2), 2.58 and 2.60 Å. Of the host's atoms, these have drawn together: Se–Se from 3.82 to 2.32 Å. Of the host's atoms, these have drawn apart: Se–Sn from 2.70 to 3.75 Å (×2)."}]}, {"charge": 1, "method": "HSE06", "net_spin_μB": 2, "structure": "One V lies 0.11 Å along the normal and 0.05 Å sideways from a site of Sn, with 6 Se at 2.52 (×2), 2.58 (×2) and 2.62 (×2) Å. Of the host's atoms, these have drawn together: Se–Se from 3.82 to 2.33 Å. Of the host's atoms, these have drawn apart: Se–Sn from 2.70 to 3.77 Å (×2).", "largest_moments_μB": ["V 1.94"], "Bader_charges_e": ["V +1.44"], "one_electron_levels_in_the_gap_eV": {"HSE06": [], "r²SCAN+rVV10 with spin–orbit coupling": ["0.13: filled", "0.22: filled", "0.98: empty"]}, "charge_correction_eV": 0.54, "nearest_atoms": ["V 0.00 0.00 -0.16", "Se 0.51 1.64 1.77", "Se 1.68 -0.38 1.77", "Se 0.09 -2.10 -1.54", "Se -1.78 1.13 -1.54", "Se -1.83 -1.06 1.39", "Se 1.95 1.13 -1.52", "Sn -1.89 -3.26 -0.08", "Sn -3.77 -0.01 -0.08", "Sn 3.87 0.16 0.04", "Sn 2.08 3.27 0.05", "Sn -2.08 3.44 -0.30", "Sn 1.93 -3.52 -0.31"], "next_states_found": [{"higher_by_eV": {"HSE06": 1.0}, "net_spin_μB": 0, "structure": "One V lies 0.54 Å along the normal from a site of Sn, with 6 Se at 2.26, 2.37 (×2), 2.71 (×2) and 2.74 Å. Around a taken site of Sn, Se–Se has closed from 3.82 to 3.35 Å."}]}, {"charge": 0, "method": "HSE06", "net_spin_μB": 1, "structure": "One V lies 0.25 Å along the normal and 0.13 Å sideways from a site of Sn, with 6 Se at 2.36, 2.54 (×2), 2.62 (×2) and 2.72 Å.", "largest_moments_μB": ["V 1.25", "Se -0.11"], "Bader_charges_e": ["V +1.54"], "one_electron_levels_in_the_gap_eV": {"HSE06": ["1.16: up, empty, 46% on Se, 36% on V, 19% on Sn", "1.47: up, empty, 45% on Se, 38% on V, 17% on Sn"], "r²SCAN+rVV10 with spin–orbit coupling": ["0.09: filled", "0.59: empty", "0.84: empty"]}, "nearest_atoms": ["V 0.00 0.00 -0.29", "Se 1.68 0.97 -1.64", "Se -1.84 -1.06 1.40", "Se -0.12 1.97 1.43", "Se 1.64 -1.09 1.43", "Se -0.10 -2.19 -1.57", "Se -1.95 1.01 -1.57", "Sn 3.70 -0.12 0.05", "Sn 1.75 3.27 0.05", "Sn -3.88 -0.08 -0.01", "Sn -2.01 -3.32 -0.01", "Sn -2.01 3.21 -0.04", "Sn 1.77 -3.34 -0.04"], "next_states_found": [{"higher_by_eV": {"HSE06": 0.1}, "net_spin_μB": 3, "structure": "One V lies on a site of Sn, with 6 Se at 2.59 (×2), 2.62 (×3) and 2.65 Å. Of the host's atoms, these have drawn together: Se–Se from 3.82 to 2.36 Å. Of the host's atoms, these have drawn apart: Se–Sn from 2.70 to 3.82 Å (×2)."}, {"higher_by_eV": {"HSE06": 0.17}, "net_spin_μB": 3, "structure": "One V lies on a site of Sn, with 6 Se at 2.60 Å."}]}, {"charge": -1, "method": "HSE06", "net_spin_μB": 2, "structure": "One V lies on a site of Sn, with 6 Se at 2.61 Å.", "largest_moments_μB": ["V 1.92"], "Bader_charges_e": ["V +1.48"], "one_electron_levels_in_the_gap_eV": {"HSE06": [], "r²SCAN+rVV10 with spin–orbit coupling": ["0.07 (×3): filled", "0.20: filled", "0.25: filled"]}, "charge_correction_eV": 0.56, "nearest_atoms": ["V 0.00 0.00 0.01", "Se 1.84 1.06 -1.51", "Se 0.00 -2.13 -1.51", "Se -1.84 1.07 -1.51", "Se -1.84 -1.06 1.52", "Se 0.00 2.13 1.52", "Se 1.84 -1.06 1.52", "Sn -1.88 -3.26 0.00", "Sn -3.76 0.00 0.00", "Sn -1.88 3.26 0.01", "Sn 1.88 -3.26 0.01", "Sn 1.88 3.26 0.00", "Sn 3.76 0.00 0.01"]}, {"charge": -2, "method": "HSE06", "net_spin_μB": 3, "structure": "One V lies on a site of Sn, with 6 Se at 2.64 Å.", "largest_moments_μB": ["V 2.48"], "Bader_charges_e": ["V +1.31"], "one_electron_levels_in_the_gap_eV": {"HSE06": ["0.46: up, filled, 67% on V, 28% on Se, 5% on Sn", "0.63 (×2): up, filled, 60% on V, 30% on Se, 10% on Sn"], "r²SCAN+rVV10 with spin–orbit coupling": ["0.13 (×4): filled", "0.70 (×2): filled", "0.76: filled"]}, "charge_correction_eV": 2.24, "nearest_atoms": ["V 0.00 0.00 0.00", "Se 0.00 2.15 1.53", "Se 1.86 -1.07 1.53", "Se -1.86 1.08 -1.53", "Se -1.86 -1.08 1.53", "Se 0.00 -2.15 -1.53", "Se 1.86 1.08 -1.53", "Sn -1.87 3.23 0.00", "Sn 1.87 -3.23 0.00", "Sn -3.74 0.00 0.00", "Sn 3.73 0.00 0.00", "Sn 1.87 3.23 0.00", "Sn -1.87 -3.23 0.00"]}], "lowest_neutral_shapes_of_the_search": [{"method": "r²SCAN+rVV10, roughly, in the small cell", "above_the_lowest_eV": 0.0, "net_spin_μB": 1, "structure": "One V lies 0.29 Å along the normal and 0.13 Å sideways from a site of Sn, with 6 Se at 2.36, 2.50, 2.54, 2.62, 2.64 and 2.76 Å."}, {"method": "r²SCAN+rVV10, roughly, in the small cell", "above_the_lowest_eV": 0.67, "net_spin_μB": 3, "structure": "One V lies 0.05 Å along the normal and 0.07 Å sideways from a site of Sn, with 6 Se at 2.54 (×2), 2.58 (×2), 2.60 and 2.64 Å. Of the host's atoms, these have drawn together: Se–Se from 3.82 to 2.38 Å. Of the host's atoms, these have drawn apart: Se–Sn from 2.71 to 3.71 Å and Se–Sn from 2.71 to 3.77 Å."}], "run_times": ["r²SCAN+rVV10 single point in our DFT code (36 atoms): 18 s on 4 vCPUs (AMD EPYC).", "r²SCAN+rVV10 rough relaxations of the search, up to eight in turn, in our DFT code, 22 runs (36 atoms): 33 to 1,864 s each on 4 vCPUs (AMD EPYC 9755).", "relaxations with a learned potential, and not DFT (36 atoms): 9 s on one shared H100.", "r²SCAN+rVV10 single point in our DFT code, 7 runs (108 atoms): 45 to 291 s each on 16 vCPUs (AMD EPYC, AMD EPYC 9755, Intel Xeon 6975P-C).", "r²SCAN+rVV10 relaxation in our DFT code, 13 runs (108 atoms): 300 to 1,183 s each on 16 vCPUs (AMD EPYC 9755).", "HSE06 single point in our DFT code (108 atoms): 14 s on one H200.", "HSE06 relaxation in our DFT code, 26 runs (108 atoms): 16 to 78 s each on one H100.", "HSE06 search for a lower electronic state in our DFT code, 6 runs (108 atoms): 51 to 73 s each on one H100.", "r²SCAN+rVV10 search for a lower electronic state in our DFT code, 7 runs (108 atoms): 570 to 984 s each on 16 vCPUs (AMD EPYC 9755).", "screened hybrid single point in our DFT code (108 atoms): 36 s on one H200.", "screened hybrid single point with a search for a lower electronic state in our DFT code, 5 runs (108 atoms): 123 to 161 s each on one H100.", "rev-vdW-DF2 single point in our DFT code (108 atoms): 47 s on 16 vCPUs (AMD EPYC).", "rev-vdW-DF2 relaxation with a search for a lower electronic state in our DFT code, 5 runs (108 atoms): 225 to 531 s each on 16 vCPUs (AMD EPYC 9755, Intel Xeon 6975P-C).", "r²SCAN+rVV10 spin–orbit single point in our DFT code (108 atoms): 14 s on one H200.", "r²SCAN+rVV10 spin–orbit single point with a search for a lower electronic state in our DFT code, 5 runs (108 atoms): 38 to 49 s each on one H100."]}